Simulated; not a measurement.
{"subject": "A step of wet etching: the Ge–H bond of GeH(GeH₃)₂–H, attacked in water by H₂O₂ with H₃O⁺, as an oxidant, with 3 further water molecules", "context": "The cluster is a free molecule that stands for one site of germanium, with no lattice to hold it. The etchant is met in acid peroxide baths. Clusters and etchants are crossed systematically, so this needn't be a workable etch, and one step's rate isn't a film's etch rate.", "cluster_smiles": "[GeH3][GeH:1]([GeH3])[H:2]", "etchant_smiles": "[OH:3][OH:4].[OH3+]", "numbered_atoms": "1 is the centre, 2 leaves it, and 3 or an atom like it attacks, and parts from 4. Protons on N, O, S and halogens are free to move, so the names are of the starting forms.", "total_charge": 1, "method": {"search": "A learned potential (OrbMol-v2), with a correction for the solvent that we fitted to DFT, searched at random for the complexes, intermediates and saddles, with protons passing directly or by way of the other molecules. It kept only paths on which the named etchant breaks the named bond, though a water may bind the centre too, and which leave the cluster's other bonds whole. So an attack by another of the molecules, on another bond or on a capping group may be faster. Most of that search ran on a quicker network that we taught to copy the potential, which then refined the lowest. All structures are closed shells, so no path by way of radicals, or of the solid's own electrons and holes, was searched.", "structures_and_vibrations": "B3LYP-D4 in PySCF, in a C-PCM continuum of water with SMD's radii (but at least 2 Å for metals), then converged the lowest candidates, followed each saddle downhill to both its ends by relaxations in short steps, and gave the vibrations, by differences of its forces. Its basis is def2-SVP on H to F, and def2-TZVP on heavier atoms without the main groups' f functions, with diffuse functions on N, chalcogens and halogens. Every structure, vibration and energy here is from DFT or beyond. ", "energies": "Final energies are single points by PySCF, in the def2-TZVPD basis with density fitting, in SMD's continuum of water at 25 °C, with SMD18's radii for Br and I and at least 2 Å for each metal. Elements past Kr have def2's scalar-relativistic core potentials, and there is no other relativity, no spin–orbit coupling and no counterpoise correction. The second continuum is C-PCM, with 1.2 times the van der Waals radii (1.32 Å for H, and at least 2.4 Å for metals) and no surface tensions. The values in a vacuum are on the same structures. There most ions with two or more negative charges don't bind their last electrons, which only the basis holds in. CCSD(T) is a composite estimate of its basis limit in a vacuum, with ωB97M-V's solvation energy added: Hartree–Fock in quadruple zeta, MP2's correlation extrapolated from triple and quadruple zeta (both by PySCF), and Psi4's DLPNO-CCSD(T) less its local MP2 in triple zeta, with its normal cut-offs, but for a tight one on pairs and looser ones on triples. The bases are jun-cc-pV(n+d)Z for H, B to F and Al to Cl, cc-pwCVnZ for the d block, and aug-cc-pwCVnZ less its highest diffuse shell for the heavier p block, with core potentials from Cu on. The d block's outer cores and the heavier p block's d shells are correlated, and other cores are frozen. On 14 small reactions of ours, the local approximation was 0.014 eV (0.6% of their mean size) from canonical CCSD(T) on average, and at most 0.04 eV (3%), and bound every complex a little too weakly.", "charges_and_bond_orders": "Charges, Wiberg's bond orders (both in intrinsic atomic orbitals) and frontier levels are ωB97M-V's in SMD. Atoms are numbered by their lines in that point's own structure, and angles are in degrees.", "free_energies": "A free energy adds to each method's energy the zero-point and thermal terms of a rigid rotor and harmonic oscillator, with Grimme's free-rotor entropy for soft modes, at 1 mol/L. Each state is the lowest arrangement that was found for it, with no symmetry number or entropy of conformers, so values are for one bond. Changes of conformer and of hydrogen bonds, the moves of protons away from an intermediate's centre or within the reactants' and products' complexes, and a metal's uptake of water are all taken to be fast.", "barriers_and_rates": "The barrier is the largest rise in free energy along the path, from the separate reactants, their complex, or any intermediate that is reached before that rise's top. B3LYP-D4, with estimated thermal terms, judges which minima off the path are so reached. But where such a minimum seemed deep enough to raise the barrier, and its way in lay within about 30 kJ/mol of that top, ωB97M-V at 25 °C settles it for all methods. Every method's barrier is along the path that is lowest by ωB97M-V, which needn't be its own lowest. Rates are Eyring's, with no tunnelling or recrossing. The continuum is that of pure water at 25 °C at every temperature, which is a rough stand-in for a hot or concentrated bath, and its own entropy is counted in the energy. Bringing molecules together costs a gas's entropy here, so a barrier from the separate reactants probably grows too fast with temperature, by roughly 15 kJ/mol in 100 K, and these rates give no reliable activation energy."}, "known_errors": "These calculations missed their check against measurements, in every method. On 31 measured rates of molecules in water, ωB97M-V's barriers are 13 kJ/mol (17%) off on average, which is over a hundredfold in rate. It orders 49 of 53 clearly different pairs of molecules' rates rightly, but its differences are about as far off as the measured ones are large. Against 19 etch rates of Si, Ge and their compounds, each taken as one site's barrier, it's 27 kJ/mol (30%) off, and orders only 16 of 21 clear pairs rightly, so it doesn't predict selectivities. Its 22 activation energies are 30 kJ/mol (51%) too low on average. No molecule tested an oxidation, fluoride's attack on Si, or any bond of Si or Ge but Si–O, and nothing tested HfO₂, ZrO₂, a low-k film or any III–V compound but AlN. For bonds of Ge, ωB97M-V rightly makes SiGe slower than Si in TMAH, but with a barrier 40 kJ/mol (46%) too high. That of Ge in H₂O₂ is 57 (83%) too high, which wrongly makes it slower than Si there, though it really etches far faster. In our oxidations by peroxides, ωB97M-V is on average 14 kJ/mol (about 12% of the barrier) above CCSD(T) at 100 highest saddles whose O–O is over 1.7 Å, by up to 49, but on average level with it at 292 shorter ones. So a barrier with a long O–O is probably too high, and its choice between two mechanisms with unlike O–O lengths is unreliable. The products' complex is the lowest oxidised form that was found, which may lie further steps beyond the last saddle. In our own tests, three new searches in place of the one, with an earlier and less thorough way of following them up, moved 102 barriers by 4 kJ/mol (6%) on average, 13 of them by over 10, and by at most 26. Converging and vibrating the structures again in a triple-zeta basis on every atom moved 21 smaller cases' barriers by 1.2 kJ/mol (1.4%) on average, and by at most 4. The forces leave out the grid's response. Adding it, on a finer grid, moved 34 structures' free energies by 0.3 kJ/mol on average (0.4% of a typical barrier), and by at most 3.", "separate_reactants": {"about": "The zero of every level is the cluster alone at 1 mol/L, and the etchant together with its waters at 1 mol/L, each in the continuum. That leaves out the coming together of H₂O₂ and H₃O⁺ from a dilute bath, whose free energy is +17 kJ/mol by ωB97M-V at 1 mol/L, from three waters round each. The etchant's waters are arranged as in a further search, for forms with fewer hydrogen bonds, whose softer vibrations lower the free energy. ", "cluster": {"centre": "Ge2", "centre's_charge": 0.15, "centre's_neighbours": [{"atoms": "Ge2–H7", "group": "H, which leaves", "length_ang": 1.546, "bond_order": 0.97, "charge": -0.08}, {"atoms": "Ge2–Ge1", "group": "GeH₃", "length_ang": 2.437, "bond_order": 0.99, "charge": 0.28, "angle_from_the_leaving_atom": 110}, {"atoms": "Ge2–Ge3", "group": "GeH₃", "length_ang": 2.437, "bond_order": 0.99, "charge": 0.28, "angle_from_the_leaving_atom": 110}, {"atoms": "Ge2–H8", "group": "H", "length_ang": 1.546, "bond_order": 0.97, "charge": -0.08, "angle_from_the_leaving_atom": 107}], "highest_filled_eV": -9.348, "lowest_empty_eV": 1.337}, "etchant_with_its_waters": {"molecules": "H₂O₂ + H₃O⁺ + 3 H₂O", "highest_filled_eV": -10.837, "imaginary_modes_counted_as_real_per_cm": ["13i"]}}, "mechanism": "oxidation in one step", "lowest_path_found": [{"point": "the reactants' complex", "molecules": "Ge₃H₈ + H₂O₂ + H₃O⁺ + 3 H₂O", "free_energy_at_25_C_kJ_per_mol": {"ωB97M-V": 29.0, "PBE0-D3(BJ)": 23.1, "r²SCAN-D4": 24.8, "LC-ωPBE-D3(BJ)": 25.0, "ωB97M-V in C-PCM": 52.5}, "energy_without_thermal_terms_by_ωB97M-V_kJ_per_mol": -27.1, "centre": "Ge2", "centre's_charge": 0.14, "centre's_neighbours": [{"atoms": "Ge2–H4", "group": "H, which leaves", "length_ang": 1.543, "bond_order": 0.96, "charge": -0.09}, {"atoms": "Ge2–Ge1", "group": "GeH₃", "length_ang": 2.436, "bond_order": 1.0, "charge": 0.27, "angle_from_the_leaving_atom": 109}, {"atoms": "Ge2–Ge3", "group": "GeH₃", "length_ang": 2.436, "bond_order": 0.99, "charge": 0.27, "angle_from_the_leaving_atom": 110}, {"atoms": "Ge2–H14", "group": "H", "length_ang": 1.546, "bond_order": 0.97, "charge": -0.07, "angle_from_the_leaving_atom": 107}], "imaginary_modes_counted_as_real_per_cm": ["36i"]}, {"point": "saddle 1", "what": "Between the two ends of its descents, Ge2–O5 forms, H4–O5 forms, Ge2–H4 breaks, O5–O6 breaks and H19 moves from O9 to O6.", "unstable_mode_per_cm": "804i", "that_mode_mostly_changes": ["H4–O5", "Ge2–H4", "O5–O6"], "free_energy_at_25_C_kJ_per_mol": {"ωB97M-V": 130.6, "PBE0-D3(BJ)": 105.9, "r²SCAN-D4": 75.6, "LC-ωPBE-D3(BJ)": 149.9, "ωB97M-V in C-PCM": 141.7}, "energy_without_thermal_terms_by_ωB97M-V_kJ_per_mol": 78.6, "centre": "Ge2", "centre's_charge": 0.2, "centre's_neighbours": [{"atoms": "Ge2–H4", "group": "H, which leaves", "length_ang": 1.621, "bond_order": 0.72, "charge": -0.01}, {"atoms": "Ge2–Ge1", "group": "GeH₃", "length_ang": 2.436, "bond_order": 0.99, "charge": 0.29, "angle_from_the_leaving_atom": 106}, {"atoms": "Ge2–Ge3", "group": "GeH₃", "length_ang": 2.439, "bond_order": 0.99, "charge": 0.28, "angle_from_the_leaving_atom": 106}, {"atoms": "Ge2–O5", "group": "OH(O)", "length_ang": 3.038, "bond_order": 0.1, "charge": -0.39, "hydrogen_bonds_accepted": 0, "angle_from_the_leaving_atom": 11}, {"atoms": "Ge2–H14", "group": "H", "length_ang": 1.545, "bond_order": 0.96, "charge": -0.06, "angle_from_the_leaving_atom": 103}], "other_changing_bonds": [{"atoms": "H4–O5", "length_ang": 1.479, "bond_order": 0.21}, {"atoms": "O5–O6", "length_ang": 1.691, "bond_order": 0.71}, {"atoms": "O6–H19", "length_ang": 1.04, "bond_order": 0.63}, {"atoms": "O9–H19", "length_ang": 1.503, "bond_order": 0.21}], "other_imaginary_modes_counted_as_real_per_cm": ["10i"]}, {"point": "the products' complex", "molecules": "Ge₃H₉O⁺ + 5 H₂O", "free_energy_at_25_C_kJ_per_mol": {"ωB97M-V": -348.8, "PBE0-D3(BJ)": -348.2, "r²SCAN-D4": -346.7, "LC-ωPBE-D3(BJ)": -348.8, "ωB97M-V in C-PCM": -336.9}, "energy_without_thermal_terms_by_ωB97M-V_kJ_per_mol": -413.9, "centre": "Ge2", "centre's_charge": 0.53, "centre's_neighbours": [{"atoms": "Ge2–H4", "group": "H(O), which leaves", "length_ang": 2.544, "bond_order": 0, "charge": 0.4}, {"atoms": "Ge2–Ge1", "group": "GeH₃", "length_ang": 2.442, "bond_order": 0.98, "charge": 0.3}, {"atoms": "Ge2–Ge3", "group": "GeH₃", "length_ang": 2.442, "bond_order": 0.97, "charge": 0.29}, {"atoms": "Ge2–O5", "group": "OH₂", "length_ang": 1.929, "bond_order": 0.58, "charge": -0.68, "hydrogen_bonds_accepted": 0}, {"atoms": "Ge2–H14", "group": "H", "length_ang": 1.541, "bond_order": 0.95, "charge": -0.07}]}], "barrier": {"at_25_C_kJ_per_mol": {"ωB97M-V": 130.6, "PBE0-D3(BJ)": 105.9, "r²SCAN-D4": 75.6, "LC-ωPBE-D3(BJ)": 149.9, "ωB97M-V in C-PCM": 141.7}, "range_over_the_methods_kJ_per_mol": 74.3, "that_range_as_percent_of_ωB97M-V's_barrier": 57, "by_ωB97M-V_it_runs": "from the separate reactants to saddle 1", "its_parts_by_ωB97M-V_kJ_per_mol": {"energy_in_a_vacuum": 8.3, "the_continuum": 70.2, "zero_point_energy": -2.0, "thermal_enthalpy": 0.0, "minus_T_times_entropy": 54.1}, "the_same_rise_by_the_structures'_B3LYP-D4_kJ_per_mol": 102.7}, "rates": [{"celsius": 25, "barrier_by_ωB97M-V_kJ_per_mol": 130.6, "log10_of_the_rate_per_second_with_1_mol_per_L_of_etchant_with_its_parts_together": {"ωB97M-V": -10.1, "PBE0-D3(BJ)": -5.8, "r²SCAN-D4": -0.4, "LC-ωPBE-D3(BJ)": -13.5, "ωB97M-V in C-PCM": -12.0}}, {"celsius": 80, "barrier_by_ωB97M-V_kJ_per_mol": 140.8, "log10_of_the_rate_per_second_with_1_mol_per_L_of_etchant_with_its_parts_together": {"ωB97M-V": -8.0, "PBE0-D3(BJ)": -4.3, "r²SCAN-D4": 0.2, "LC-ωPBE-D3(BJ)": -10.8, "ωB97M-V in C-PCM": -9.6}}], "net_reaction": {"about": "That bond's reaction with the neutral reagent, between separate molecules in the continuum with no explicit water, each at 1 mol/L but for water, which is pure. The path's own products may differ from these, as by taking up water. Against eight measured equilibria, ωB97M-V's net reactions are 28 kJ/mol (109%) too favourable for the four in which HF replaces a borate's OH, and 6 (47%) off on average for the rest.", "smiles": "OO + [GeH3][GeH2][GeH3] >> O + [OH][GeH]([GeH3])[GeH3]", "free_energy_at_25_C_kJ_per_mol": {"ωB97M-V": -351.1, "PBE0-D3(BJ)": -346.7, "r²SCAN-D4": -348.1, "LC-ωPBE-D3(BJ)": -351.4, "CCSD(T)": -360.8, "ωB97M-V in C-PCM": -342.4}, "energy_without_thermal_terms_by_ωB97M-V_kJ_per_mol": -367.5}, "starts_in_the_search": 8339, "series": ["Ge–H, with H or GeH₃ on the centre, in which what changes is the number of GeH₃ groups on the centre", "MH–H with two M′H₃ groups, in which what changes is the elements M and M′", "GeH(GeH₃)₂–H with each etchant"], "structures_ang": {"the separate cluster": ["Ge 0.078 -1.775 1.013", "Ge -0.942 0.286 0.205", "Ge 0.616 1.564 -1.163", "H 1.325 -1.458 1.865", "H -0.905 -2.591 1.881", "H 0.518 -2.656 -0.175", "H -2.202 -0.053 -0.624", "H -1.400 1.145 1.406", "H -0.028 2.865 -1.689", "H 1.074 0.728 -2.376", "H 1.867 1.945 -0.344"], "the reactants' complex": ["Ge -1.142 2.833 1.352", "Ge -0.518 0.539 1.885", "Ge -2.297 -1.017 1.295", "H 0.780 0.173 1.135", "O 2.111 1.071 -1.438", "O 2.098 2.218 -0.573", "O -0.563 -2.016 -1.820", "O -0.493 0.707 -2.008", "O 0.985 -2.652 0.042", "O 2.993 -1.164 -0.148", "H -1.542 2.942 -0.136", "H -2.352 3.276 2.201", "H 0.020 3.815 1.610", "H -0.214 0.421 3.396", "H -2.829 -0.732 -0.123", "H -1.802 -2.479 1.343", "H -3.471 -0.873 2.286", "H 1.150 0.958 -1.683", "H 1.875 1.836 0.298", "H -1.471 -2.289 -1.612", "H 0.312 -2.381 -0.727", "H -0.596 -1.029 -1.897", "H -0.770 1.069 -2.866", "H -1.047 1.160 -1.350", "H 0.548 -2.455 0.890", "H 1.837 -2.034 -0.033", "H 2.711 -0.338 -0.621", "H 3.686 -1.562 -0.699"], "saddle 1": ["Ge -3.234 -0.013 -1.906", "Ge -2.617 -0.485 0.403", "Ge -1.340 -2.544 0.693", "H -1.638 0.726 0.853", "O -0.380 1.497 0.950", "O 1.009 2.440 1.153", "O 0.647 0.162 -1.094", "O 1.586 2.725 -1.333", "O 2.645 0.694 2.011", "O 2.323 -1.458 0.328", "H -3.777 1.421 -2.053", "H -4.312 -1.013 -2.371", "H -1.987 -0.175 -2.799", "H -3.801 -0.367 1.388", "H -2.282 -3.701 1.080", "H -0.277 -2.371 1.796", "H -0.631 -2.896 -0.628", "H -0.023 0.951 0.169", "H 1.677 1.733 1.520", "H 1.246 -0.514 -0.695", "H -0.003 -0.320 -1.629", "H 2.531 2.826 -1.527", "H 1.291 2.644 0.182", "H 1.369 1.785 -1.530", "H 2.439 0.416 2.918", "H 2.557 -0.121 1.457", "H 1.856 -2.210 0.728", "H 3.128 -1.833 -0.064"], "the products' complex": ["Ge 2.093 -2.426 -1.144", "Ge -0.170 -1.697 -1.701", "Ge -2.012 -2.350 -0.238", "H -0.918 0.682 -1.196", "O -0.073 0.226 -1.578", "O 1.843 1.101 -0.091", "O -1.105 1.621 1.939", "O 0.828 3.350 0.982", "O -2.130 1.318 -0.545", "O 0.746 -0.364 2.012", "H 2.287 -3.837 -1.727", "H 2.272 -2.462 0.381", "H 3.109 -1.456 -1.773", "H -0.502 -1.834 -3.200", "H -3.346 -1.822 -0.794", "H -2.041 -3.888 -0.186", "H -1.775 -1.789 1.174", "H 0.718 0.574 -1.034", "H 2.733 1.177 -0.468", "H -0.502 0.842 2.068", "H -1.638 1.696 2.745", "H 0.064 2.873 1.383", "H 1.581 2.003 0.239", "H 0.437 3.961 0.339", "H -2.305 2.199 -0.909", "H -1.852 1.468 0.397", "H 0.382 -1.186 1.649", "H 1.275 0.019 1.278"]}, "run_times": ["search by a learned potential (OrbMol-v2) plus a model of solvation (28 atoms): 603 s on 32 vCPUs (Intel Xeon).", "convergence of saddles, with the descents to their ends, by B3LYP-D4 in C-PCM water, in PySCF (28 atoms): 1,200 s on 8 vCPUs (Intel Xeon).", "relaxation of the lowest candidates by B3LYP-D4 in C-PCM water, in PySCF, 2 runs (28 atoms): 584 to 646 s each on 8 vCPUs (AMD EPYC).", "vibrations by B3LYP-D4 in C-PCM water, in PySCF, 3 runs (28 atoms): 557 to 767 s each on 32 vCPUs (AMD EPYC, Intel Xeon).", "search by a learned potential (OrbMol-v2) plus a model of solvation, 3 runs (11 to 17 atoms): 18 to 549 s each on 16 vCPUs (AMD EPYC).", "relaxation of the lowest candidates by B3LYP-D4 in C-PCM water, in PySCF, 5 runs (3 to 17 atoms): 17 to 216 s each on 4 vCPUs (AMD EPYC).", "vibrations by B3LYP-D4 in C-PCM water, in PySCF, 3 runs (3 to 11 atoms): 7 to 227 s each on 4 vCPUs (AMD EPYC).", "vibrations by B3LYP-D4 in C-PCM water, in PySCF, 2 runs (12 to 17 atoms): 214 to 222 s each on 16 vCPUs (AMD EPYC).", "search by a learned potential (OrbMol-v2) plus a model of solvation, 2 runs (3 to 4 atoms): 10 to 60 s each on 4 vCPUs (AMD EPYC).", "def2-TZVPD single points in PySCF, in four functionals in SMD water, and in ωB97M-V also in C-PCM and a vacuum, 8 runs (3 to 28 atoms): 18 to 1,187 s each on 4 vCPUs (AMD EPYC)."]}